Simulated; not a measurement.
{"formula": "KAuThSe3", "space_group": "Cmcm", "property": "band gap", "method": {"name": "HSE06, without phonons or spin–orbit coupling, but for the values that name the coupling", "program": "dft", "known_error": "In our tests on 150 semiconductors to which it gave 1 to 4 eV, HSE06 missed the measured gap by 0.3 eV on average, and was up to about 1 eV too narrow in ionic ones."}, "notes": ["The change that spin–orbit coupling makes to the gap is from HSE06 made self-consistent with it.", "In our tests on 16 gaps under 4 eV, HSE06 with the coupling was 0.2 eV narrower than measured on average, and it can be 1 eV narrower in an ionic crystal.", "Coordinates of k are in the reciprocal axes of the conventional cell."], "structure": {"cell": {"a": 4.243, "b": 14.418, "c": 10.884}, "sites": [["K", "4c", 0, 0.2488, 0.25], ["Au", "4c", 0, 0.5382, 0.25], ["Th", "4a", 0, 0, 0], ["Se", "4c", 0, 0.9236, 0.25], ["Se", "8f", 0, 0.3643, 0.5506]], "relaxed_in": "r²SCAN+rVV10", "starting_structure": "a calculated one from the Open Quantum Materials Database"}, "values": {"band_gap_eV": 2.39, "gap_type": "indirect, but nearly direct", "valence_top_at": "Γ", "conduction_bottom_at": "zone-boundary point k = (0, 1, 0)", "least_direct_gap_eV": 2.42, "least_direct_gap_at": "Γ", "band_gap_with_spin_orbit_eV": 2.34, "gap_type_with_spin_orbit": "direct, or nearly so", "least_direct_gap_with_spin_orbit_eV": 2.34}, "ground_state": {"method": "r²SCAN+rVV10", "program": "dft", "energy_above_hull_meV_per_atom": 7, "band_gap_eV": 1.92, "band_gap_with_spin_orbit_eV": 1.86, "magnetic_order": "none"}, "run_times": {"this_property": ["HSE06 single point with band energies (12 atoms, 48 k-points, bands at 1 k-point): 45 s on 16 vCPUs (Intel Xeon).", "HSE06 single point (12 atoms, 12 k-points): 6 s on 16 vCPUs (AMD EPYC).", "HSE06+SOC single point (12 atoms, 12 k-points): 85 s on 16 vCPUs (Intel Xeon).", "Together these used 36 vCPU-minutes."]}}